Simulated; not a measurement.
{"formula": "Zr2FeRu", "space_group": "P4/mmm", "property": "relaxed structure and formation energy", "method": {"name": "r²SCAN", "program": "dft", "known_error": "On magnetic metals in our tests, it missed measured formation enthalpies by 0.08 eV per atom and volumes by 2% on average. Its competing phases and elements may have used any of our builds. Put on one zero, their energies agreed within 0.13 meV per atom in nine of ten, but about one magnetic run in fifty ended in another state."}, "notes": ["A learned potential took the relaxation's first steps, and DFT finished it. No distortion of lower symmetry was looked for, except any that an order of spins or orbitals brings, so the crystal may be unstable against one.", "The hull is built from a list of measured and predicted phases of these elements, in the same method. Most of those were relaxed by a learned potential and then loosely by DFT, which in a few left the potential's cell as it was.", "In our tests the cohesive energies of 22 transition metals missed by 0.4 eV per atom on average, and a compound carries its elements' errors in proportion.", "The states at the Fermi level are averaged over about 0.1 eV.", "The formation energy is relative to ω-Zr (lower in r²SCAN than its usual form), ferromagnetic bcc Fe and hcp Ru.", "r²SCAN puts the magnetic metals Cr, Fe and Co too low in energy beside many of their compounds, so one that has been made can seem unstable, most of all where that element is among its competing phases. In our tests, the formation energies of CoSb, Co₂P, Zr₂Co, HfCo₂, FeGe, FeSi and Cr₃Si lay about 0.1 to 0.2 eV per atom above measured ones, but those of Pt's alloys with Cr or Fe (CrPt₃, FePt, FePt₃ and Fe₃Pt) lay about as far below.", "r²SCAN can give a metal moments that are too large, or that the real one lacks, and can choose the wrong order."], "values": {"formation_energy_eV_per_atom": -0.37, "energy_above_hull_meV_per_atom": 64, "cohesive_energy_eV_per_atom": 5.96, "band_gap_eV": 0.0, "states_at_fermi_level_per_eV_per_atom": 0.41, "unenhanced_sommerfeld_coefficient_mJ_per_K2_per_mol_of_atoms": 0.96, "density_g_per_cm3": 8.36, "volume_Å3_per_atom": 16.85, "magnetic_order": "antiferromagnetic", "kind_of_order_is_decided_in_this_method": true, "net_moment_μB_per_formula_unit": 0.0, "dimensions_of_bonding": 3, "is_polar": false, "nearest_neighbours_Å": {"Zr–Fe": 2.8, "Zr–Ru": 2.8}, "neighbours": {"Zr": "4 Fe at 2.80 Å, 4 Ru at 2.80 Å and 6 Zr at 3.23 Å", "Fe": "8 Zr at 2.80 Å, 2 Fe at 3.23 Å and 4 Ru at 3.23 Å", "Ru": "8 Zr at 2.80 Å, 2 Ru at 3.23 Å and 4 Fe at 3.23 Å"}, "lowest_mixture_of_other_formulas": [{"formula": "ZrRu", "space_group": "Pm-3m", "share_of_atoms": 0.5, "formation_energy_eV_per_atom": -0.72, "structure_is_from": "the Materials Project"}, {"formula": "ZrFe2", "space_group": "Fd-3m", "share_of_atoms": 0.375, "formation_energy_eV_per_atom": -0.199, "structure_is_from": "the Materials Project"}, {"formula": "Zr", "share_of_atoms": 0.125}], "energy_above_that_mixture_meV_per_atom": 64}, "structure": {"cell": {"a": 4.57, "c": 3.227}, "sites": [["Zr", "2e", 0, 0.5, 0.5], ["Fe", "1a", 0, 0, 0], ["Ru", "1c", 0.5, 0.5, 0]], "relaxed_in": "r²SCAN", "before_relaxation": {"source": "a calculated one from the Alexandria database", "space_group": "P4/mmm", "cell": {"a": 4.57, "c": 3.239}, "sites": [["Zr", "2e", 0, 0.5, 0.5], ["Fe", "1a", 0, 0, 0], ["Ru", "1c", 0.5, 0.5, 0]]}}, "notes_on_the_results": {"notes": ["Another structure of this formula, one built by analogy with a form of Zr₂TcFe, in space group Fm-3m, lies 10 meV per atom above the crystal."]}, "run_times": {"relaxation_and_ground_state": ["The learned potential PET-OMat, first guess at the structure, which DFT may not use (4 atoms): 11 s on 4 vCPUs (AMD EPYC).", "r²SCAN single point, 17 runs: from 6 s (4 atoms, 175 k-points, spin-polarised) to 40 s (8 atoms, 648 k-points, spin-polarised) on 4 vCPUs, summing to 4.6 min.", "r²SCAN single point, 3 runs (16 atoms, spin-polarised, light settings): from 11 s (196 k-points) to 29 s (216 k-points) on 16 vCPUs, summing to 52 s.", "r²SCAN relaxation, 2 runs (4 atoms, spin-polarised): 18 s (512 k-points, 5 steps) and 24 s (504 k-points, 11 steps) on 4 vCPUs.", "r²SCAN relaxation, 6 runs (spin-polarised): from 10 s (8 atoms, 288 k-points, 5 steps) to 31 s (4 atoms, 3,146 k-points, 6 steps) on 16 vCPUs (Intel Xeon), summing to 2.0 min.", "r²SCAN single point, 2 runs (spin-polarised, light settings): 17 s (4 atoms, 512 k-points) and 23 s (8 atoms, 256 k-points) on 4 vCPUs (Intel Xeon).", "r²SCAN single point with band energies (8 atoms, 648 k-points, bands at 169 k-points, spin-polarised): 14 s on 16 vCPUs (Intel Xeon).", "Together these used 75 vCPU-minutes."]}}